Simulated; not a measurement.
{"formula": "InAsO4", "space_group": "Pnma", "property": "spin–orbit splittings at the band edges", "method": {"name": "r²SCAN with spin–orbit coupling", "program": "dft", "known_error": "In our tests on 11 semiconductors with no atom heavier than tellurium, r²SCAN's split-off energies were typically 5% under the measured ones (in Carrier and Wei, arXiv:cond-mat/0403409), while its gaps are usually too narrow, and its spin splittings have had only one test against measurement (Sakano et al., arXiv:1205.3005)."}, "notes": ["The bands, and so the gap, were made self-consistent with spin–orbit coupling, with no atom moved.", "The crystal has an inversion, which with time reversal keeps every level twofold, so no band's spins are split.", "Coordinates of k are in the reciprocal axes of the conventional cell.", "The remaining notes are on the crystal's structure and ground state.", "The gap in r²SCAN is typically 20 to 30% too narrow, by our tests."], "structure": {"cell": {"a": 9.323, "b": 6.962, "c": 4.95}, "sites": [["In", "4a", 0, 0, 0], ["As", "4c", 0.1797, 0.25, 0.4796], ["O", "4c", 0.1193, 0.25, 0.8051], ["O", "4c", 0.3628, 0.25, 0.44], ["O", "8d", 0.1269, 0.0441, 0.3382]], "relaxed_in": "r²SCAN", "starting_structure": "a guess, made by putting other elements into another crystal's structure, and relaxing or resizing it with learned potentials"}, "values": {"r²SCAN_gap_without_the_coupling_eV": 2.86, "r²SCAN_gap_with_the_coupling_eV": 2.86, "valence_top_at": "zone-boundary point k = (0, 0.5, 0)", "conduction_bottom_at": "Γ", "valence_spin_splitting_meV": 0, "valence_spin_splitting_coefficient_α_eV_Å": 0, "conduction_spin_splitting_meV": 0, "conduction_spin_splitting_coefficient_α_eV_Å": 0}, "ground_state": {"method": "r²SCAN", "program": "dft", "energy_above_hull_meV_per_atom": 7, "magnetic_order": "none"}, "notes_on_the_results": {"notes": ["Without the coupling, neither edge is a threefold level that lies clear of the other bands, so no split-off energy is given.", "The remaining notes are on the crystal's structure and ground state.", "The crystal lies 7 meV per atom above another structure of this formula, one from our own calculations in space group Pbcn."]}, "run_times": {"this_property": ["r²SCAN+SOC single point with band energies (24 atoms, 36 k-points, with a search for the band edges over many further k-points): 24 s on 16 vCPUs (AMD EPYC)."]}}